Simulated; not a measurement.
{"formula": "RhSbS3", "space_group": "Pnma", "property": "point defect", "of": {"defect": "S vacancy", "site": ["S", "4c", 0.1745, 0.25, 0.4948]}, "method": {"name": "DD-RSH-CAM supercell at one k-point, with the atoms held where r²SCAN left them after a search in PBEsol, and corrected for its size", "program": "VASP 6.6.1, with our DFT code for the band gap and the permittivities, our DFT code for the step to the valence-band top, and pydefect 0.10.1 for the correction", "known_error": "Seven anion vacancies' levels were 0.2 eV from measured ones on average. Any check of this hybrid's levels against measurement, here or in the notes, used r²SCAN's step from the supercell's highest filled level to the valence-band top. None was repeated with the hybrid's own step, which is used here. That step is calculated in our DFT code, and is taken to be the same in VASP."}, "caution": "Some of these results are doubtful; see the notes after them.", "structure": {"cell": {"a": 8.754, "b": 3.666, "c": 12.498}, "sites": [["Rh", "4c", 0.1637, 0.25, 0.048], ["Sb", "4c", 0.0108, 0.25, 0.6697], ["S", "4c", 0.1745, 0.25, 0.4948], ["S", "4c", 0.2989, 0.25, 0.2109], ["S", "4c", 0.4952, 0.25, 0.6014]], "relaxed_in": "r²SCAN", "starting_structure": "a calculated one from the Alexandria database"}, "values": {"host_band_gap_eV": 1.17, "stable_charges": [2, 0, -2], "transition_levels": [{"charges": "+2/0", "above_valence_band_eV": 0.38, "below_conduction_band_eV": 0.79}, {"charges": "0/-2", "above_valence_band_eV": 0.66, "below_conduction_band_eV": 0.52}]}, "ground_state": {"method": "r²SCAN", "program": "our DFT code", "energy_above_hull_meV_per_atom": 12, "magnetic_order": "none"}, "notes_on_the_results": {"notes": ["Charges from +2 to −2 were calculated, in a supercell of 60 atoms whose images lie 9.5 Å apart. There, at one mean-value k-point, away from Γ, VASP relaxed 18 defect structures with PBEsol, and then, with r²SCAN, the best at each charge that the defect held. A relaxation stops, often at its first step in the second functional, once it is predicted to gain under 4 meV more in the first or 8 meV in the second, and that gain is counted. One that runs out of steps may have up to 50 meV left. The size correction (after Kumagai and Oba) uses a static permittivity of 17 to 46 by axis. Of three sites it is on the one that is lowest at a charge of +2, by 0.14 and 0.43 eV in PBEsol. Its other charges were started only there, and on another site its levels may differ.", "VASP then ran DD-RSH-CAM on five of the defect's structures and on the perfect cell, with the atoms held. Those are the states that were stable in r²SCAN or might become so, and the hybrid hasn't tested any other charge. The valence-band top is the perfect cell's highest level, moved by DD-RSH-CAM's own step from its k-point to the true top, and the gap of 1.2 eV is DD-RSH-CAM's by our DFT code. These values leave out spin–orbit coupling, which hardly changes the ground state's gap. The step from the perfect cell's highest filled level to the valence-band top is 0.37 eV, by two DD-RSH-CAM runs in our DFT code on r²SCAN's structures: the perfect supercell at its one k-point, and the crystal's own cell on a k-mesh. Having only one k-point shifts that level, usually downwards through the exact exchange, and counting the step from it cancels that error. DD-RSH-CAM's share of exact exchange falls from 100% at short range to 7% at long range, which is the inverse of the crystal's electronic permittivity, and is half way between at 0.4 Å. Where a band edge is made of d levels whose shell isn't full, DD-RSH-CAM's gap can be far too wide: by 1 to 3 eV in the monoxides from MnO to NiO (Liu et al., 2020, J. Phys.: Condens. Matter 32, 015502). In our tests it is 0.7 eV too wide in TiO₂, whose shell is empty, and in LiCoO₂, whose cobalt has no moment, it is 6.5 eV where HSE06 gives 4.2.", "As the Fermi level rises through the gap, the defect's charge goes from +2 to 0, then −2. (+2/0) lies 0.38 eV above the valence-band top and 0.79 eV below the conduction-band bottom. It takes more than one electron at once (negative U), and there the charge +1 lies 0.10 eV higher. (0/−2) lies 0.66 eV above the valence-band top and 0.52 eV below the conduction-band bottom. It takes more than one electron at once (negative U), and there the charge −1 lies 0.15 eV higher.", "Counting from the valence-band top, the study from r²SCAN's energies, in HSE06's gap of 1.2 eV, has (+2/0) at 0.30 eV; (0/−2) at 0.74 eV. That puts (+2/0) 0.94 eV and (0/−2) 0.50 eV below HSE06's conduction-band bottom.", "At a charge of +2, its 2 nearest Rh (at first 2.41 Å away) move about 0.1 Å outwards, and its nearest Sb (at first 2.61 Å away) moves about 0.35 Å outwards. At a charge of 0, one Sb atom nearby moves 1.2 Å towards the site, and then has 2 S at 2.51 Å and 2 Rh at 2.83 to 2.89 Å. At a charge of −2, one Sb atom nearby moves 2.4 Å, into the empty site, and then has 2 Rh at 2.52 to 2.56 Å and 1 S at 2.64 Å.", "At a charge of −2 it has in effect become Sb on S's site beside a vacancy of Sb. No barrier to that change was calculated, so a plain vacancy may persist, with other levels. Only the nearest neighbours are listed, so longer bonds may be left out.", "The remaining notes are on the crystal's structure and ground state.", "Without spin–orbit coupling, a narrow gap in r²SCAN of a compound of Sb, Te, Hg or Tl can be too wide as well as too narrow."]}, "run_times": {"this_property": ["Our DFT code, r²SCAN DFPT permittivity and Born charges with their ground state (20 atoms, 60 k-points, further k-points of its own for the field's response): 56 s on 16 vCPUs (AMD EPYC).", "Our DFT code, RPA@r²SCAN dielectric matrix at one q-point with its ground state (20 atoms, 3 k-points, 1,673 empty bands, 150 eV screening cutoff): 49 s on 16 vCPUs (AMD EPYC).", "Our DFT code, DD-RSH-CAM single point, 2 runs (20 atoms, 48 k-points): 1.8 to 3.0 min each on 32 vCPUs (Intel Xeon).", "Our DFT code, DD-RSH-CAM's screened stand-in single point with band energies (20 atoms, 48 k-points, bands at 6 k-points): 5.5 min on 32 vCPUs (Intel Xeon).", "Our DFT code, r²SCAN single point (20 atoms, 30 k-points): 11 s on 4 vCPUs (Intel Xeon).", "Our DFT code, HSE06 single point with band energies (20 atoms, 48 k-points, bands at 6 k-points): 90 s on 32 vCPUs (AMD EPYC).", "Our DFT code, HSE06 single point (20 atoms, 48 k-points): 70 s on 32 vCPUs (AMD EPYC).", "Our DFT code, r²SCAN single point with band energies (20 atoms, 48 k-points, bands at 4 k-points): 37 s on 4 vCPUs (Intel Xeon).", "Our DFT code, r²SCAN DFPT Γ-point phonons, permittivity and Born charges with their ground state (20 atoms, 60 k-points, further k-points of its own for the field's response): 1.9 min on 16 vCPUs (AMD EPYC).", "pydefect, finite-size charge corrections, 22 runs: 2 to 4 s each on 4 vCPUs, summing to 50 s.", "Our DFT code, DD-RSH-CAM single point of the perfect supercell for the step to the valence-band top (60 atoms, 1 k-point): 25 s on 16 vCPUs (Intel Xeon).", "Our DFT code, DD-RSH-CAM single point with band edges for the step to the valence-band top (20 atoms, 42 k-points): 34 s on 16 vCPUs (Intel Xeon).", "Its runs, timed or not, include those on the perfect crystal, and the semilocal search for the defect's structures."]}}